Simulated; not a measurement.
{"formula": "TlClO3", "space_group": "R3m", "property": "piezoelectric response", "method": {"name": "r²SCAN, from the Berry phases and stresses of strained cells, the Born charges and the vibrations at Γ, at 0 K", "program": "dft", "known_error": "In our tests of r²SCAN on three crystals like wurtzite, d₃₃ was 2 to 20% from the measured one, and a soft crystal's coefficients, or those whose electrons' and atoms' parts largely cancel, can be much further off."}, "notes": ["The coefficients are the independent ones of one domain, in Voigt's notation, with x along a and y in the plane of a and b. e is for a held strain, and d for a free crystal. Both change sign in the inverted crystal.", "The values leave out spin–orbit coupling.", "The remaining notes are on the crystal's structure and ground state.", "The gap in r²SCAN is typically 20 to 30% too narrow, by our tests.", "With spin–orbit coupling a gap in r²SCAN is usually too narrow, so it needn't be nearer the real one than the gap without."], "caution": "Some of these results are doubtful; see the notes after them.", "values": {"largest_longitudinal_e_C_per_m2": 0.57, "largest_longitudinal_d_pC_per_N": 38.5, "largest_shear_d_pC_per_N": 34.1, "size_of_hydrostatic_d_pC_per_N": 20.2, "largest_longitudinal_g_mV_m_per_N": 330, "largest_thickness_coupling_k2_percent": 12.6, "largest_shear_thickness_coupling_k2_percent": 5.6, "largest_clamped_film_e31f_C_per_m2": 0.34, "largest_harvesting_figure_GPa": 1.0, "e_C_per_m2": {"e15": -0.33, "e22": -0.02, "e31": -0.1, "e33": -0.57}, "d_pC_per_N": {"d15": -27.4, "d22": 0.3, "d31": 9.2, "d33": -38.5}, "elastic_constants_GPa": {"C11": 44.8, "C12": 20.0, "C13": 18.1, "C33": 23.5, "C44": 12.1, "C14": -1.1}}, "structure": {"cell": {"a": 6.049, "c": 8.096}, "sites": [["Tl", "3a", 0, 0, 0], ["Cl", "3a", 0, 0, 0.4765], ["O", "9b", 0.1321, 0.8679, 0.4059]], "relaxed_in": "r²SCAN", "starting_structure": "a calculated one from the Materials Project"}, "ground_state": {"method": "r²SCAN", "program": "dft", "energy_above_hull_meV_per_atom": 174, "magnetic_order": "none"}, "notes_on_the_results": {"notes": ["The longitudinal e is largest in size along c, at −0.57 C/m². Of that, +0.04 comes from the electrons with the atoms held, and −0.61 from the atoms' shifts, to which the vibration at 56 cm⁻¹ (41% O, 30% Cl and 29% Tl, by kinetic energy) gives −0.43.", "A plate's most nearly longitudinal thickness vibration has a coupling k² of up to 12.6%, with the plate's normal along c. Along it, the static permittivity with the cell held is 10.9, and the stiffness against stretching is 23 GPa. A shear thickness vibration's k² is up to 5.6%, with the normal along (x, y, z) = (0.00, 0.69, 0.73). Its motion is along (x, y, z) = (0.00, −0.60, 0.80), with an e of 0.23 C/m² in size and a stiffness at zero field of 6.9 GPa. The static permittivity along that normal is 14.2.", "In a film that its substrate holds in the plane, the transverse coefficient e₃₁,f, which is the charge on its faces for a stretch in the plane, is up to 0.34 C/m² in size, with the film's normal along (x, y, z) = (0.00, 0.14, 0.99). With that normal, e₃₁,f is +0.34 C/m² for a stretch along (x, y, z) = (1.00, 0.00, 0.00), against +0.33 for one across that. Of the +0.34, +0.06 comes from the electrons with the atoms held, and +0.28 from the atoms' shifts, to which the vibration at 598 cm⁻¹ (69% O and 31% Cl, by kinetic energy) gives +0.24. The harvesting figure e₃₁,f²/ε is up to 1.0 GPa, with the normal along (x, y, z) = (0.00, 0.07, 1.00), where the film's relative permittivity is 12.5.", "In size, the largest longitudinal d is 38.5 pC/N, along c. The largest voltage coefficient g of a plate with electrodes on its faces, which is d over the free crystal's permittivity, both along its normal, is 330 mV m/N, along c. The largest shear coefficient of any cut is 34.1 pC/N in size, with the field along (x, y, z) = (0.00, 0.75, 0.66), and the shear in a plane that contains the field. The hydrostatic coefficient, which is the polarisation that an equal pressure on all sides gives, is 20.2 pC/N in size. For a field along the polar axis, in whichever sense gives the larger result, the least of the three principal strain coefficients is −9.2 pC/N.", "Without the outer atoms of its molecular groups or complex anions, the crystal is within 0.2 Å of having an inversion centre. So the effect rests on the orientation that those have here."]}, "run_times": {"this_property": ["r²SCAN DFPT Γ-point phonons, permittivity and Born charges with their ground state (5 atoms, 108 k-points, further k-points of its own for the field's response): 36 s on 4 vCPUs (Intel Xeon).", "r²SCAN single point with Berry-phase polarisation, 5 runs (5 atoms, 6×6×6 k-mesh): 9 to 15 s each on 4 vCPUs (Intel Xeon), summing to 65 s.", "Together these used 6.7 vCPU-minutes."]}}